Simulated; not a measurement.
{"material": "β-Al₀.₂₅Ga₁.₇₅O₃/β-Al₁.₂₅Ga₀.₇₅O₃ on β-Al₁.₂₅Ga₀.₇₅O₃(001)", "family": "junctions of β-Ga₂O₃'s alloys", "design": {"substrate": "beta-Al1.25Ga0.75O3", "face": "001", "first": "beta-Al0.25Ga1.75O3", "second": "beta-Al1.25Ga0.75O3"}, "junction": "β-Al₀.₂₅Ga₁.₇₅O₃/β-Al₁.₂₅Ga₀.₇₅O₃ on β-Al₁.₂₅Ga₀.₇₅O₃(001)", "structure": "β-gallia", "substrate": "β-Al₁.₂₅Ga₀.₇₅O₃", "face": "(001)", "method": {"program": "dft", "version": "0.2.0 for most permittivities and relaxations of superlattices", "settings": "PAW at 520 eV. Each layer is relaxed in r²SCAN as a strained bulk crystal. Its band edges are those of a dielectric-dependent hybrid, which is PBE0 with its share of exact exchange set once to the inverse of the layer's electronic permittivity in r²SCAN. r²SCAN adds the shifts from a finer k-mesh and from spin–orbit coupling. The potentials at the atoms of an r²SCAN superlattice line up the two layers, whose middles are held while the interfaces relax, and the barriers are the mean of its two interfaces'."}, "check_against_measurements": {"summary": "The barrier for electrons was compared with 10 measured junctions of β-(Al,Ga)₂O₃ on β-Ga₂O₃ (Bhuiyan et al., 2020, 2021 and 2023; Wakabayashi et al., 2018), each a valence offset from photoemission plus measured gaps, with up to 52% Al, which was rounded to eighths. Its mean error was 0.07 eV in a value and 0.12 eV in a change between two junctions, but nine of the ten come from one laboratory and are uncertain by 0.15 to 0.2 eV, and four are on (100), which isn't offered here since its calculated value depends by up to 0.2 eV on where the alloy's cell is cut. The barrier for holes, on which the type of alignment rests, failed its check, and the face's effect, alloys with In or more Al, other substrates and the gaps are unchecked.", "properties": {"barrier for electrons": {"bar": "met", "least_change_taken_as_resolved": "0.2 eV"}}, "failed": {"barrier for holes": "an error in a change of 0.133 eV, against a bar of 0.06 and 0.125 for predicting no change"}}, "warnings": "An alloy is one small ordered cell, the interfaces are undoped, and the atoms don't vibrate. Whether a layer could be grown, or would relax its strain, separate or take another structure, is untested.", "definitions": "The barrier for electrons is the second layer's conduction edge less the first's, and that for holes is the first's valence edge less the second's. Of the four methods, the last is the result, and the only one that the check against measurements speaks of. The substrate only sets the lattice in the plane. Strain is positive under tension, against a lattice that in an alloy is interpolated linearly between calculated ones.", "barriers_from_the_first_layer_into_the_second_eV": {"r²SCAN": {"electrons": 0.941, "holes": -0.118}, "HSE06": {"electrons": 0.898, "holes": -0.075}, "dielectric-dependent hybrid": {"electrons": 1.035, "holes": 0.173}, "that hybrid with spin–orbit coupling": {"electrons": 1.034, "holes": 0.173}}, "calculated_alignment": "straddling (type I)", "layers": [{"material": "β-Al₀.₂₅Ga₁.₇₅O₃", "is_an_ordered_model_of_an_alloy": true, "strains_along_the_cell_vectors_in_the_plane_percent": [-1.83, -2.15], "principal_strains_in_the_plane_percent": [-2.15, -1.83], "strain_along_the_growth_percent": 1.29, "mean_bonds_A": {"Al–O": 1.924, "Ga–O": 1.977, "Ga–O in tetrahedra": 1.835}, "electronic_permittivity_r2scan": 3.65, "share_of_exact_exchange": 0.274, "orbitals_of_the_edges_r2scan": {"valence": {"O 2p": 0.985, "Ga 3d": 0.007}, "conduction": {"O 2s": 0.319, "O 2p": 0.028, "Al 3s": 0.037, "Ga 4s": 0.596, "Ga 4p": 0.02}}, "gap_eV": {"r²SCAN": 3.379, "HSE06": 4.52, "dielectric-dependent hybrid": 5.493, "that hybrid with spin–orbit coupling": 5.494}, "structure_before_relaxing_A": {"symbols": ["O", "O", "O", "O", "O", "O", "O", "O", "O", "O", "O", "O", "Al", "Ga", "Ga", "Ga", "Ga", "Ga", "Ga", "Ga"], "cell": [[11.975, 0.0, 0.0], [0.0, 2.958, 0.0], [-1.400623, 0.0, 5.685177]], "positions": [[1.821807, 0.0, 0.625369], [7.809307, 1.479, 0.625369], [5.57964, 0.0, 1.46109], [11.56714, 1.479, 1.46109], [9.291253, 0.0, 2.484422], [3.303753, 1.479, 2.484422], [1.283124, 0.0, 3.200755], [7.270624, 1.479, 3.200755], [4.994737, 0.0, 4.224086], [-0.992763, 1.479, 4.224086], [8.752571, 0.0, 5.059808], [2.765071, 1.479, 5.059808], [7.463705, 0.0, 1.785146], [1.476205, 1.479, 1.785146], [3.110673, 0.0, 3.900031], [9.098173, 1.479, 3.900031], [10.610122, 0.0, 1.165461], [4.622622, 1.479, 1.165461], [-0.035745, 0.0, 4.519716], [5.951755, 1.479, 4.519716]]}, "structure_after_relaxing_A": {"symbols": ["O", "O", "O", "O", "O", "O", "O", "O", "O", "O", "O", "O", "Al", "Ga", "Ga", "Ga", "Ga", "Ga", "Ga", "Ga"], "cell": [[11.975, 0.0, 0.0], [0.0, 2.958, 0.0], [-1.386827, 0.0, 5.689284]], "positions": [[1.863444, 0.0, 0.629635], [7.820184, 1.479, 0.693454], [5.641169, 0.0, 1.44975], [11.549859, 1.479, 1.423872], [9.25295, 0.0, 2.465221], [3.340559, 1.479, 2.50026], [1.286133, 0.0, 3.191131], [7.251416, 1.479, 3.143126], [5.039368, 0.0, 4.272608], [-0.998859, 1.479, 4.242609], [8.669981, 0.0, 5.03631], [2.748751, 1.479, 5.071397], [7.442525, 0.0, 1.812293], [1.460413, 1.479, 1.801434], [3.16997, 0.0, 3.897756], [9.108569, 1.479, 3.858769], [10.5314, 0.0, 1.117574], [4.62007, 1.479, 1.150041], [0.024389, 0.0, 4.549857], [6.059441, 1.479, 4.585747]]}}, {"material": "β-Al₁.₂₅Ga₀.₇₅O₃", "is_an_ordered_model_of_an_alloy": true, "strains_along_the_cell_vectors_in_the_plane_percent": [0.0, 0.0], "principal_strains_in_the_plane_percent": [0.0, 0.0], "strain_along_the_growth_percent": -0.11, "mean_bonds_A": {"Al–O": 1.93, "Al–O in tetrahedra": 1.783, "Ga–O in tetrahedra": 1.836}, "electronic_permittivity_r2scan": 3.25, "share_of_exact_exchange": 0.308, "orbitals_of_the_edges_r2scan": {"valence": {"O 2p": 0.981, "Al 3p": 0.006, "Ga 4p": 0.006}, "conduction": {"O 2s": 0.308, "O 2p": 0.065, "Al 3s": 0.233, "Al 3p": 0.005, "Ga 4s": 0.38, "Ga 4p": 0.009}}, "gap_eV": {"r²SCAN": 4.203, "HSE06": 5.343, "dielectric-dependent hybrid": 6.701, "that hybrid with spin–orbit coupling": 6.701}, "structure_before_relaxing_A": {"symbols": ["O", "O", "O", "O", "O", "O", "O", "O", "O", "O", "O", "O", "Al", "Al", "Al", "Al", "Al", "Ga", "Ga", "Ga"], "cell": [[11.975, 0.0, 0.0], [0.0, 2.958, 0.0], [-1.372585, 0.0, 5.521966]], "positions": [[1.824891, 0.0, 0.607416], [7.812391, 1.479, 0.607416], [5.586846, 0.0, 1.419145], [11.574346, 1.479, 1.419145], [9.303506, 0.0, 2.413099], [3.316006, 1.479, 2.413099], [1.29891, 0.0, 3.108867], [7.28641, 1.479, 3.108867], [5.01557, 0.0, 4.102821], [-0.97193, 1.479, 4.102821], [8.777525, 0.0, 4.91455], [2.790025, 1.479, 4.91455], [7.472508, 0.0, 1.733897], [1.485008, 1.479, 1.733897], [3.129907, 0.0, 3.788069], [9.117407, 1.479, 3.788069], [10.61587, 0.0, 1.132003], [4.62837, 1.479, 1.132003], [-0.013455, 0.0, 4.389963], [5.974045, 1.479, 4.389963]]}, "structure_after_relaxing_A": {"symbols": ["O", "O", "O", "O", "O", "O", "O", "O", "O", "O", "O", "O", "Al", "Al", "Al", "Al", "Al", "Ga", "Ga", "Ga"], "cell": [[11.975, 0.0, 0.0], [0.0, 2.958, 0.0], [-1.40248, 0.0, 5.516134]], "positions": [[1.77551, 0.0, 0.654112], [7.805622, 1.479, 0.640788], [5.653427, 0.0, 1.434917], [11.550552, 1.479, 1.408937], [9.306945, -0.0, 2.388745], [3.261224, 1.479, 2.412826], [1.291428, -0.0, 3.087577], [7.324109, 1.479, 3.107372], [4.928849, -0.0, 4.078783], [-1.04264, 1.479, 4.078169], [8.811612, 0.0, 4.920395], [2.761918, 1.479, 4.868961], [7.490085, 0.0, 1.754527], [1.427447, 1.479, 1.753125], [3.104338, -0.0, 3.74991], [9.116916, 1.479, 3.78177], [10.609317, -0.0, 1.13047], [4.616356, 1.479, 1.125934], [-0.029895, 0.0, 4.397177], [5.962082, 1.479, 4.386839]]}}], "superlattice": {"thicknesses_A": {"β-Al₀.₂₅Ga₁.₇₅O₃": 14.2, "β-Al₁.₂₅Ga₀.₇₅O₃": 13.8}, "atoms_held": [1, 4, 7, 10, 13, 16, 19, 21, 23, 25, 26, 28, 31, 34, 37, 39, 41, 44, 46, 48, 51, 53, 54, 56, 58, 60, 63, 66, 69, 72, 75, 78, 80, 82, 85, 88, 91, 93, 95, 98], "structure_before_relaxing_A": {"symbols": ["O", "O", "O", "O", "O", "O", "O", "O", "O", "O", "O", "O", "O", "O", "O", "O", "O", "O", "O", "O", "O", "O", "O", "O", "O", "O", "O", "O", "O", "O", "Al", "Al", "Al", "Ga", "Ga", "Ga", "Ga", "Ga", "Ga", "Ga", "Ga", "Ga", "Ga", "Ga", "Ga", "Ga", "Ga", "Ga", "Ga", "Ga", "O", "O", "O", "O", "O", "O", "O", "O", "O", "O", "O", "O", "O", "O", "O", "O", "O", "O", "O", "O", "O", "O", "O", "O", "O", "O", "O", "O", "O", "O", "Al", "Al", "Al", "Al", "Al", "Al", "Al", "Al", "Al", "Al", "Al", "Al", "Ga", "Ga", "Ga", "Ga", "Ga", "Ga", "Ga", "Ga"], "cell": [[11.975, 0.0, 0.0], [0.0, 2.958, 0.0], [5.001732, 0.0, 28.013545]], "positions": [[1.863444, 0.0, 0.629635], [12.451617, 0.0, 6.318919], [11.06479, 0.0, 12.008203], [7.820184, 1.479, 0.693454], [6.433357, 1.479, 6.382738], [5.04653, 1.479, 12.072022], [5.641169, 0.0, 1.44975], [4.254342, 0.0, 7.139034], [2.867515, 0.0, 12.828318], [11.549859, 1.479, 1.423872], [10.163032, 1.479, 7.113156], [8.776205, 1.479, 12.80244], [9.25295, 0.0, 2.465221], [7.866123, 0.0, 8.154505], [6.479296, 0.0, 13.843789], [3.340559, 1.479, 2.50026], [1.953732, 1.479, 8.189544], [12.541905, 1.479, 13.878828], [1.286133, 0.0, 3.191131], [11.874306, 0.0, 8.880415], [7.251416, 1.479, 3.143126], [5.864589, 1.479, 8.83241], [5.039368, 0.0, 4.272608], [3.652541, 0.0, 9.961892], [10.976141, 1.479, 4.242609], [9.589314, 1.479, 9.931893], [8.669981, 0.0, 5.03631], [7.283154, 0.0, 10.725594], [2.748751, 1.479, 5.071397], [13.336924, 1.479, 10.760681], [7.442525, 0.0, 1.812293], [6.055698, 0.0, 7.501577], [4.668871, 0.0, 13.190861], [1.460413, 1.479, 1.801434], [12.048586, 1.479, 7.490718], [10.661759, 1.479, 13.180002], [3.16997, 0.0, 3.897756], [1.783143, 0.0, 9.58704], [9.108569, 1.479, 3.858769], [7.721742, 1.479, 9.548053], [10.5314, 0.0, 1.117574], [9.144573, 0.0, 6.806858], [7.757746, 0.0, 12.496142], [4.62007, 1.479, 1.150041], [3.233243, 1.479, 6.839325], [13.821416, 1.479, 12.528609], [11.999389, 0.0, 4.549857], [10.612562, 0.0, 10.239141], [6.059441, 1.479, 4.585747], [4.672614, 1.479, 10.275031], [9.582202, 0.0, 17.635389], [8.179722, 0.0, 23.151523], [3.637314, 1.479, 17.622065], [14.209834, 1.479, 23.138199], [13.460119, 0.0, 18.416194], [12.057639, 0.0, 23.932328], [7.382244, 1.479, 18.390214], [5.979764, 1.479, 23.906348], [5.138637, 0.0, 19.370022], [15.711157, 0.0, 24.886156], [11.067916, 1.479, 19.394103], [9.665436, 1.479, 24.910237], [10.5006, 0.0, 14.55272], [9.09812, 0.0, 20.068854], [7.69564, 0.0, 25.584988], [4.558281, 1.479, 14.572515], [15.130801, 1.479, 20.088649], [13.728321, 1.479, 25.604783], [14.138021, 0.0, 15.543926], [12.735541, 0.0, 21.06006], [11.333061, 0.0, 26.576194], [8.166532, 1.479, 15.543312], [6.764052, 1.479, 21.059446], [5.361572, 1.479, 26.57558], [6.045784, 0.0, 16.385538], [4.643304, 0.0, 21.901672], [15.215824, 0.0, 27.417806], [11.97109, 1.479, 16.334104], [10.56861, 1.479, 21.850238], [9.16613, 1.479, 27.366372], [15.296777, 0.0, 18.735804], [13.894297, 0.0, 24.251938], [9.234139, 1.479, 18.734402], [7.831659, 1.479, 24.250536], [12.31351, 0.0, 15.215053], [10.91103, 0.0, 20.731187], [9.50855, 0.0, 26.247321], [6.351088, 1.479, 15.246913], [4.948608, 1.479, 20.763047], [15.521128, 1.479, 26.279181], [6.441009, 0.0, 18.111747], [5.038529, 0.0, 23.627881], [12.423048, 1.479, 18.107211], [11.020568, 1.479, 23.623345], [9.179277, 0.0, 15.86232], [7.776797, 0.0, 21.378454], [6.374317, 0.0, 26.894588], [3.196254, 1.479, 15.851982], [13.768774, 1.479, 21.368116], [12.366294, 1.479, 26.88425]]}, "structure_after_relaxing_A": {"symbols": ["O", "O", "O", "O", "O", "O", "O", "O", "O", "O", "O", "O", "O", "O", "O", "O", "O", "O", "O", "O", "O", "O", "O", "O", "O", "O", "O", "O", "O", "O", "Al", "Al", "Al", "Ga", "Ga", "Ga", "Ga", "Ga", "Ga", "Ga", "Ga", "Ga", "Ga", "Ga", "Ga", "Ga", "Ga", "Ga", "Ga", "Ga", "O", "O", "O", "O", "O", "O", "O", "O", "O", "O", "O", "O", "O", "O", "O", "O", "O", "O", "O", "O", "O", "O", "O", "O", "O", "O", "O", "O", "O", "O", "Al", "Al", "Al", "Al", "Al", "Al", "Al", "Al", "Al", "Al", "Al", "Al", "Ga", "Ga", "Ga", "Ga", "Ga", "Ga", "Ga", "Ga"], "cell": [[11.975, 0.0, 0.0], [0.0, 2.958, 0.0], [5.001732, 0.0, 28.013545]], "positions": [[1.872147, -0.0, 0.644972], [12.451617, 0.0, 6.318919], [11.071677, 0.0, 11.996464], [7.806257, 1.479, 0.686584], [6.433357, 1.479, 6.382738], [5.062704, 1.479, 12.077516], [5.635964, -0.0, 1.455898], [4.254342, 0.0, 7.139034], [2.888562, 0.0, 12.837233], [11.555058, 1.479, 1.455285], [10.163032, 1.479, 7.113156], [8.7774, 1.479, 12.781167], [9.250549, 0.0, 2.456967], [7.866123, 0.0, 8.154505], [6.479841, -0.0, 13.884417], [3.34353, 1.479, 2.502966], [1.953732, 1.479, 8.189544], [12.535957, 1.479, 13.880919], [1.291649, -0.0, 3.201282], [11.874306, 0.0, 8.880415], [7.25208, 1.479, 3.142994], [5.864589, 1.479, 8.83241], [5.040714, -0.0, 4.275693], [3.652541, 0.0, 9.961892], [10.974418, 1.479, 4.247172], [9.589314, 1.479, 9.931893], [8.669981, 0.0, 5.03631], [7.28048, -0.0, 10.729949], [2.748751, 1.479, 5.071397], [13.346996, 1.479, 10.766731], [7.43762, -0.0, 1.814633], [6.055698, 0.0, 7.501577], [4.69889, 0.0, 13.19773], [1.462407, 1.479, 1.818184], [12.048586, 1.479, 7.490718], [10.661152, 1.479, 13.157182], [3.17398, -0.0, 3.900864], [1.783143, 0.0, 9.58704], [9.109183, 1.479, 3.857027], [7.721742, 1.479, 9.548053], [10.543212, 0.0, 1.118452], [9.144573, 0.0, 6.806858], [7.740265, -0.0, 12.510942], [4.614794, 1.479, 1.143989], [3.233243, 1.479, 6.839325], [13.82822, 1.479, 12.536264], [11.999389, 0.0, 4.549857], [10.608727, 0.0, 10.232175], [6.059441, 1.479, 4.585747], [4.674782, 1.479, 10.277643], [9.570762, 0.0, 17.624616], [8.179722, 0.0, 23.151523], [3.639359, 1.479, 17.624802], [14.209834, 1.479, 23.138199], [13.460119, 0.0, 18.416194], [12.05177, 0.0, 23.925051], [7.382244, 1.479, 18.390214], [5.977056, 1.479, 23.91907], [5.138637, 0.0, 19.370022], [15.710439, 0.0, 24.87673], [11.067916, 1.479, 19.394103], [9.670895, 1.479, 24.917974], [10.51986, -0.0, 14.562881], [9.09812, 0.0, 20.068854], [7.697029, -0.0, 25.592624], [4.529923, 1.479, 14.554605], [15.130801, 1.479, 20.088649], [13.714527, 1.479, 25.586529], [14.14898, 0.0, 15.545302], [12.735541, 0.0, 21.06006], [11.354509, -0.0, 26.593166], [8.156379, 1.479, 15.506453], [6.764052, 1.479, 21.059446], [5.347327, 1.479, 26.611319], [6.032379, -0.0, 16.389786], [4.643304, 0.0, 21.901672], [15.153588, 0.0, 27.347096], [11.984975, 1.479, 16.329962], [10.56861, 1.479, 21.850238], [9.185515, 1.479, 27.376286], [15.296777, 0.0, 18.735804], [13.877344, -0.0, 24.248081], [9.234139, 1.479, 18.734402], [7.837077, 1.479, 24.258333], [12.333556, 0.0, 15.211719], [10.91103, 0.0, 20.731187], [9.524803, -0.0, 26.263061], [6.32748, 1.479, 15.246157], [4.948608, 1.479, 20.763047], [15.513364, 1.479, 26.237366], [6.440106, -0.0, 18.113132], [5.038529, 0.0, 23.627881], [12.423973, 1.479, 18.103722], [11.020568, 1.479, 23.623345], [9.169098, 0.0, 15.844402], [7.776797, 0.0, 21.378454], [6.377559, -0.0, 26.905864], [3.195642, 1.479, 15.854727], [13.768774, 1.479, 21.368116], [12.387956, 1.479, 26.917382]]}}, "run_times": ["r²SCAN relaxation of a strained layer in the DFT code, 2 runs (20 atoms): 23 to 34 s each on 16 vCPUs (AMD EPYC).", "r²SCAN bands and permittivity of a strained layer in the DFT code, 2 runs (20 atoms): 89 to 157 s each on 16 vCPUs (AMD EPYC).", "r²SCAN, HSE06, dielectric-dependent hybrid and spin–orbit levels of a strained layer in the DFT code, 2 runs (20 atoms): 55 to 85 s each on 16 vCPUs (AMD EPYC).", "r²SCAN relaxation of the superlattice (100 atoms): 136 s on 16 vCPUs (AMD EPYC)."]}